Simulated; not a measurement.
{"formula": "Zr11Co4In9", "space_group": "Cmmm", "property": "electric field gradients and quadrupole couplings", "method": {"name": "r²SCAN", "program": "dft", "known_error": "In our tests on 74 crystals, none a known magnet or with a U, 83 quadrupole couplings lay typically 10% from the measured ones, but small ones can be far off, and in four salts with nearly degenerate d orbitals Fe's Mössbauer splittings were mostly 1.6 to 3 times too large."}, "notes": ["The gradients are for atoms at rest. Vzz is the tensor's principal value of largest size. A coupling is the size of eQVzz/h, for the isotope's tabulated quadrupole moment Q (Stone, IAEA, INDC(NDS)-0833, 2021). A site's number counts its element's sites in the structure's order.", "Spin–orbit coupling is left out, which can move the gradients at and beside In. In our tests it moved some heavy elements' by next to nothing, and Bi's in Bi₂Se₃ by over half.", "The gradients are those of the magnetic state, whose order, uneven filling of the orbitals or slight distortion can give a site a gradient or an asymmetry that the structure's symmetry forbids. Where it makes a site's atoms differ, the largest is given. An NQR line leaves out the hyperfine field of that order, which would split it.", "The remaining notes are on the crystal's structure and ground state.", "r²SCAN puts the magnetic metals Cr, Fe and Co too low in energy beside many of their compounds, so one that has been made can seem unstable, most of all where that element is among its competing phases.", "r²SCAN can give a metal moments that are too large, or that the real one lacks, and can choose the wrong order."], "caution": "Some of these results are doubtful; see the notes after them.", "values": {"sites": {"Zr1": {"Vzz_1e21_V_per_m2": 6.64, "asymmetry": 0.41, "isotope": "91Zr", "quadrupole_coupling_size_MHz": 28.3, "highest_NQR_line_MHz": 8.22}, "Zr2": {"Vzz_1e21_V_per_m2": 10.2, "asymmetry": 0.16, "isotope": "91Zr", "quadrupole_coupling_size_MHz": 43.4, "highest_NQR_line_MHz": 12.9}, "Zr3": {"Vzz_1e21_V_per_m2": 0.64, "asymmetry": 0.32, "isotope": "91Zr", "quadrupole_coupling_size_MHz": 2.72, "highest_NQR_line_MHz": 0.8}, "Zr4": {"Vzz_1e21_V_per_m2": 10.5, "asymmetry": 0.29, "isotope": "91Zr", "quadrupole_coupling_size_MHz": 44.7, "highest_NQR_line_MHz": 13.2}, "Zr5": {"Vzz_1e21_V_per_m2": 3.29, "asymmetry": 0.75, "isotope": "91Zr", "quadrupole_coupling_size_MHz": 14.0, "highest_NQR_line_MHz": 3.86}, "Co": {"Vzz_1e21_V_per_m2": 4.45, "asymmetry": 0.18, "isotope": "59Co", "quadrupole_coupling_size_MHz": 45.2, "highest_NQR_line_MHz": 9.66}, "In1": {"Vzz_1e21_V_per_m2": 8.0, "asymmetry": 0.06, "Vzz_axis": "along c (towards a neighbouring In)", "isotope": "115In", "quadrupole_coupling_size_MHz": 149, "highest_NQR_line_MHz": 24.9}, "In2": {"Vzz_1e21_V_per_m2": 7.3, "asymmetry": 0.8, "Vzz_axis": "along c", "isotope": "115In", "quadrupole_coupling_size_MHz": 136, "highest_NQR_line_MHz": 21.5}, "In3": {"Vzz_1e21_V_per_m2": -10.3, "asymmetry": 0.59, "Vzz_axis": "towards a neighbouring Co", "isotope": "115In", "quadrupole_coupling_size_MHz": 193, "highest_NQR_line_MHz": 31.2}}}, "structure": {"cell": {"a": 14.067, "b": 20.86, "c": 3.276}, "sites": [["Zr", "2a", 0, 0, 0], ["Zr", "4g", 0.3164, 0, 0], ["Zr", "4i", 0, 0.1504, 0], ["Zr", "4i", 0, 0.3752, 0], ["Zr", "8p", 0.2458, 0.1727, 0], ["Co", "8q", 0.1496, 0.3991, 0.5], ["In", "2c", 0.5, 0, 0.5], ["In", "8q", 0.1039, 0.2596, 0.5], ["In", "8q", 0.1503, 0.0716, 0.5]], "relaxed_in": "r²SCAN", "starting_structure": "a calculated one from the Alexandria database"}, "ground_state": {"method": "r²SCAN", "program": "dft", "energy_above_hull_meV_per_atom": 19, "magnetic_order": "antiferromagnetic"}, "notes_on_the_results": {"notes": ["By Löwdin's projections, In1's p orbital along the axis of Vzz holds 0.74 electrons, and the two across it 0.93 each on average; In2's p orbital along the axis of Vzz holds 0.75 electrons, and the two across it 0.87 each on average; In3's p orbital along the axis of Vzz holds 0.92 electrons, and the two across it 0.77 each on average. These counts move charge from anions to cations, so they compare only between sites with like neighbours, and to about 0.03 electron. In our tests an imbalance of under 0.2 electron followed the gradient poorly.", "At Zr1, Zr2, Zr3, Zr4, Zr5 and Co, a coarser mesh of k-points may change the gradient by up to a quarter, or by 0.04 × 10²¹ V/m² where it is small.", "Where the asymmetry is near 1, Vzz's sign and axis say little."]}, "run_times": {"this_property": ["r²SCAN single point with electric field gradients, 2 runs (48 atoms, spin-polarised): 4.2 min (56 k-points) and 6.0 min (108 k-points) on 16 vCPUs (Intel Xeon).", "r²SCAN single point (48 atoms, 96 k-points, spin-polarised): 5.3 min on 16 vCPUs (AMD EPYC).", "Together these used 4.2 vCPU-hours."]}}